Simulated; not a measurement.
{"formula": "EuBiW2O9", "space_group": "Pnma", "property": "relaxed structure and ground state", "method": {"name": "LDA", "program": "dft", "in_general": "The crystal is relaxed with density functional theory in a plane-wave PAW code, using LDA, the local density approximation, with spin. DFT starts from a learned potential's guess (PET-MAD or PET-OMat) where that lies near the starting structure, and from the starting structure too where the guess goes far. A few collinear magnetic orders are tried wherever a moment survives, and the relaxation keeps the starting symmetry unless such an order lowers it. All this is at 0 K, for perfectly ordered crystals, without zero-point energy, spin–orbit coupling, a Hubbard U or long-range dispersion forces.", "caveats": ["The ground state's runs didn't search the filling of the open d or f shell, so a state of lower energy, perhaps with a gap, may have been missed.", "Its PAW files were made for PBE, and in tests two programs' LDA formation energies typically differed by 0.01 eV per atom, and by 0.02 in oxides."]}, "notes": ["Eu's 4f electrons are in the valence. Functionals often place such levels poorly, and we haven't tested LDA on them."], "caution": "Some of these results are doubtful; see the notes after them.", "values": {"volume_Å3_per_atom": 13.49, "density_g_per_cm3": 8.26, "formation_energy_eV_per_atom": -2.49, "band_gap_eV": 0.0, "magnetic_order": "ferromagnetic", "net_spin_moment_μB_per_formula_unit": 6.0, "largest_atomic_spin_moment_μB": 5.9}, "structure": {"cell": {"a": 32.111, "b": 5.603, "c": 3.899}, "sites": [["Eu", "4c", 0.1672, 0.25, 0.2363], ["Bi", "4c", 0.0276, 0.25, 0.7783], ["W", "4c", 0.2943, 0.25, 0.2932], ["W", "4c", 0.4218, 0.25, 0.7907], ["O", "4c", 0.2399, 0.25, 0.2293], ["O", "4c", 0.2983, 0.25, 0.7528], ["O", "4c", 0.4278, 0.25, 0.2525], ["O", "8d", 0.0285, 0.5195, 0.2428], ["O", "8d", 0.1121, 0.5015, 0.2392], ["O", "8d", 0.1781, 0.0271, 0.734]], "relaxed_in": "LDA", "starting_structure": "a measured one from the Crystallography Open Database", "before_relaxation": {"space_group": "Pnma", "cell": {"a": 32.295, "b": 5.652, "c": 3.985}, "sites": [["Eu", "4c", 0.1667, 0.25, 0.2364], ["Bi", "4c", 0.0276, 0.25, 0.794], ["W", "4c", 0.294, 0.25, 0.3002], ["W", "4c", 0.422, 0.25, 0.7976], ["O", "4c", 0.2414, 0.25, 0.226], ["O", "4c", 0.2984, 0.25, 0.742], ["O", "4c", 0.4269, 0.25, 0.243], ["O", "8d", 0.0281, 0.5237, 0.2357], ["O", "8d", 0.1114, 0.5047, 0.2329], ["O", "8d", 0.1788, 0.0254, 0.7294]]}}, "measured": ["The calculation began from the structure of COD 7016236 (Li et al., Dalton Transactions, 2011, doi:10.1039/c1dt10460h)."], "notes_on_the_results": {"notes": ["Relaxed EuBiW₂O₉: space group Pnma, 52 atoms in the primitive cell, 13.49 Å³ per atom, 8.26 g/cm³", "Neighbours: Eu has 7 O (2 at 2.26, 3 at 2.33 and 2 at 2.35 Å) [2 more O at 3.01 Å]. Bi has 6 O (2 at 2.22, 2 at 2.36 and 2 at 2.58 Å). W1 has 5 O (1 at 1.76, 3 at 1.80 and 1 at 2.11 Å) [WO₅ trigonal bipyramid]. W2 has 6 O (3 at 1.78 to 1.81 and 3 at 2.06 to 2.11 Å) [WO₆ octahedron, uneven bonds, angles 78 to 103°]. O1 and O5 have 1 W at 1.76 to 1.78 Å and 1 Eu at 2.26 to 2.33 Å. O2 and O3 have 2 W (1 at 1.80 to 1.81 and 1 at 2.11 Å) (169 to 172° apart). O4 has 1 W at 2.06 Å and 3 Bi (1 at 2.22, 1 at 2.36 and 1 at 2.58 Å). O6 has 1 W at 1.80 Å and 2 Eu at 2.33 and 2.35 Å. The shortest Bi–W distance is 3.41 Å, Eu–W 3.52 Å, Bi–Bi 3.74 Å, Eu–Eu 3.90 Å and W–W 3.90 Å.", "DFT ends in this structure both from the starting structure and from a learned potential's guess.", "Formation energy: −2.490 eV per atom, from bcc Eu (space group Im-3m, antiferromagnetic in LDA), rhombohedral Bi (space group R-3m), bcc W (space group Im-3m) and O₂ molecules.", "A moment of about 6 μB marks Eu as trivalent, or nearly so. The real trivalent ion has no moment in its ground state, since its orbital moment, which is left out here, cancels its spin. Functionals also tend to put its one empty majority-spin 4f level too low, which can make a gap far too narrow.", "Magnetism: undecided, since the lowest states are too close to rank with confidence. One has opposed spins and no net moment, and the results here are for another, which is ferromagnetic, with a net moment of 6.00 μB per formula unit (μ₀M = 0.399 T). The moments within atomic spheres, whose radii are about 0.4 of each atom's shortest bond and so grow with it, are Eu 5.90, O6 −0.03 μB.", "This is the lowest state found from 13 collinear starts. On the structure relaxed from parallel spins, rougher runs with fewer k-points give the states these energies in meV per Eu, by the share of Eu–Eu pairs that are opposed: parallel, 0; none at 3.90 Å, none at 5.60 Å, none at 6.32 Å and all at 11.25 Å, +0.2; none at 3.90 Å, none at 5.60 Å, all at 6.32 Å and none at 11.25 Å, +4.5; none at 3.90 Å, none at 5.60 Å, all at 6.32 Å and all at 11.25 Å, +4.8; all at 3.90 Å, all at 5.60 Å, half at 6.32 Å and half at 11.25 Å, +16.6. With the full k-points, and relaxed only where that promised a gain, the best other state lies 0.2 meV per Eu higher. The list leaves out further states, from +8.3 up.", "Band gap (LDA): none, or under 0.05 eV. Its Fermi level lies about 0.2 eV below a gap of about 2.2 eV, with 4 holes between them for every 52 atoms. The density of states at the Fermi level, averaged over about 0.1 eV, is 0.96 per eV per atom. Its spin polarisation is 99%, in favour of the majority spin. It is a half-metal: the minority spin has a gap of 2.58 eV, with the Fermi level 0.14 eV above the gap's lower edge."], "on_the_method": {"caveats": ["A moment of about 6 μB marks Eu as trivalent, or nearly so. The real trivalent ion has no moment in its ground state, since its orbital moment, which is left out here, cancels its spin. Functionals also tend to put its one empty majority-spin 4f level too low, which can make a gap far too narrow."]}}, "run_times": {"this_calculation": ["The learned potential PET-OMat, first guess at the structure, which DFT may not use (52 atoms): 15 s on 4 vCPUs (AMD EPYC).", "LDA single point, 20 runs (spin-polarised): from 20 s (52 atoms, 20 k-points) to 5.3 min (52 atoms, 140 k-points) on 16 vCPUs, summing to 25 min.", "LDA relaxation, 2 runs (52 atoms, spin-polarised, 8 steps): 65 s (35 k-points) and 98 s (60 k-points) on 16 vCPUs (AMD EPYC).", "LDA single point with band energies, 2 runs (52 atoms, 140 k-points, spin-polarised): 1.7 min (bands at 20 k-points) and 4.3 min (bands at 99 k-points) on 16 vCPUs.", "Together these used 9.0 vCPU-hours."]}}